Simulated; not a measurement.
{"film": "amorphous In–Ga–Zn oxide (In:Ga:Zn = 3:1:2)", "defect": "an oxygen vacancy", "method": "Plane-wave PAW DFT in VASP 6.6.1, with the potentials In_d, Ga_d_GW, Zn, O and H, at 450 eV, in a periodic amorphous cell of about 72 metal atoms, made self-consistent at the one k-point (¼, ¼, ¼). Each run begins with a rough one in PBEsol, which in a charged cell gives a BRMIX warning, as it starts from neutral atoms. Every run is a single point at a structure that r²SCAN relaxed in our DFT code, in a cell that a learned potential had quenched. A defect's structure is a minimum from a search about one site. It needn't be the lowest there, nor its charge the stable one. The cell has one defect for about 100 O, and a uniform background cancels any charge. Its O are matched to the perfect film's by the least movement, which also names any vacant site, and a distance from the defect is from the nearest of that site and its H. r²SCAN and LAK are meta-GGAs, and HSE06 is a screened hybrid. A shift is a core electron's binding energy, as XPS sees it, less its element's mean in the perfect cell. An initial-state shift has no hole, and is that of the depth of r²SCAN's 1s level, for the metals too. A shift with the hole comes from the cost in total energy of taking an electron from one atom's O 1s, In 3d, Ga 2p or Zn 2p shell and out of the cell, while the valence electrons relax, without spin, and the atoms and the other core electrons are held. That cost less the 1s level's depth is set against its mean over eight O, or two atoms of that metal, drawn at random from the perfect cell, and the difference is added to the initial-state shift. A defect's cell is aligned with the perfect one on the levels of the half of the atoms that lie furthest from the defect. The atoms described are any hydroxyl's O, the nearest metal to any H on metal and, where electrons are trapped, the nearby metal or pair of metals whose spheres gain most s electrons in r²SCAN. Beside an H, those must also match the metals that hold the electrons in our DFT code. If that leaves no O or no metal, the most changed one is added, which is that within 4 Å whose 1s level the defect moves most, up or down. In, Ga and Zn count as bonded to O within 2.65, 2.35 and 2.5 Å, and to H within 2.45, 2.2 and 2.25, and H to O within 1.3.", "film's_making": "The film is modelled by 7 cubic, periodic and stoichiometric cells of 168 atoms, with no surface and no hydrogen of their own. A learned potential cooled each from a melt, at 10 K/ps from 1,900 to 700 K, at no pressure. 1 more of this film's cells was dropped for beginning to crystallise. r²SCAN relaxed the cells to zero pressure, though a cube keeps a shear stress of about 1 GPa, and aged them: it put a vacancy (neutral, and +2) or a proton at each O, or a hydride beside each metal atom, relaxed, undid that and relaxed again, and kept any form that was over 0.04 eV lower with no O–O or metal–metal bond. A wider search can still find lower ones. A sputtered or ALD film isn't made so, and its structure may differ.", "known_errors": "An initial-state shift can have the wrong sign beside a defect: in our first 450 or so defects, r²SCAN's hole added 0.4 to 1.0 eV at a hydroxyl, and took 0.3 to 1.0 eV from a metal with trapped electrons, 0.2 ± 0.1 from a hydride's metal and 0.1 ± 0.2 from an O beside a vacancy. Beside a charged defect that was alone, with no free carriers, the shifts would be roughly 0.2 eV higher for each positive charge and lower for each negative one, which can be 100% of them, and that isn't added. The few drawn atoms leave the zero of the shifts with a hole unsure by about 0.04 eV, or 8% of a shift of 0.5 eV. In five defects' cells, a cutoff of 600 eV or four k-points moved r²SCAN's shifts by at most 0.01 eV, or 2% of their mean size. Between gases, such shifts were within about 5% of those of PySCF with all electrons, though each metal had only two or three gases. No larger cell was tried, and no second code has repeated a film.", "lab_check": "Against hydroxyls' measured O 1s shifts in eight crystalline hydroxides and oxyhydroxides, r²SCAN's were 14% (0.16 eV) off on average, mostly too small, which passes our bar of 25%. LAK's and HSE06's were 12% off. In amorphous InGaZnO₄, ZnGa₂O₄ and ZnAl₂O₄, seven separations of O 1s from a metal's line, less the same in that metal's own oxide, were 92% (0.23 eV) off in r²SCAN, which misses that bar, though the sources themselves scatter by 0.1 to 0.3 eV. The shifts of metal–metal bonds in GaSe and InSe had the right sign and were 33% too small, but are too few for a test. No shift at a vacancy or a hydride was checked.", "series": "XPS shifts: oxygen vacancies in amorphous In–Ga–Zn oxide (In:Ga:Zn = 3:1:2)", "cell": {"name": "cell 4, site 155", "atoms_with_no_defect": "In36 Ga12 Zn24 O96", "side_Å": 12.93, "film's_density_g/cm³": 6.19}, "charge": "0", "metals_about_the_vacant_site_in_the_perfect_film": "In3Zn", "atoms_within_4_Å_of_the_defect_or_described_below,_by_their_numbers_in_this_cell,_xyz_in_Å": "the vacant site: 0.00 0.00 0.00; Zn 50: 0.32 -1.34 -0.79; In 8: -1.31 0.78 -1.18; O 143: 0.28 2.08 0.65; O 163: 2.17 -0.59 -0.74; In 25: 1.88 1.57 -0.67; O 123: 0.55 1.78 -2.22; In 1: -1.40 -1.51 2.07; O 145: -0.31 0.10 2.91; O 87: -2.23 -2.05 0.27; In 17: 1.25 1.45 2.43; O 106: -2.55 1.86 0.22; O 121: -0.63 -2.05 -2.42; O 114: 0.61 -3.26 -0.24; O 124: 3.02 1.46 1.20; Zn 51: 3.51 -0.49 0.88; In 22: -1.34 3.26 1.25; O 94: -3.02 -0.26 -2.25; O 107: -3.07 -0.10 2.51; O 80: -0.02 -2.97 2.66", "about_this_form": ["In r²SCAN this form's highest filled level lies over the conduction edge or within 0.3 eV of it, so in a larger cell the band may take its electrons.", "The perfect film here is a lower form of the cell, to which the search for this defect led, though the drawn atoms are the first form's."], "atoms": [{"line": "O 1s of atom 123", "is": "the most changed O within 4 Å", "neighbours_(and_how_many_O_each_metal_has)": "Ga at 1.95 Å (5 O), In at 2.05 Å (5 O), In at 2.15 Å (6 O), In at 2.35 Å (4 O)", "from_the_defect_Å": 2.9, "in_the_perfect_film": "Ga at 1.96 Å (5 O), In at 2.04 Å (5 O), In at 2.20 Å (5 O), In at 2.24 Å (6 O)", "moved_from_there_Å": 0.24, "initial-state_shift_in_r²SCAN_eV": 0.2, "of_which_the_change_from_the_perfect_film_eV": -0.59, "shift_with_the_hole_eV": {"r²SCAN": 0.02, "LAK": -0.01, "HSE06": -0.04}}, {"line": "In 3d of atom 8", "is": "a metal with a share of the trapped electrons", "neighbours": "O at 2.15, 2.27, 2.29 and 2.35 Å; nearest metal Zn at 2.70 Å", "from_the_defect_Å": 1.93, "in_the_perfect_film": "O at 2.11, 2.13, 2.13, 2.20 and 2.20 Å; nearest metal Zn at 3.00 Å", "moved_from_there_Å": 0.24, "s_electrons_gained_in_r²SCAN": 0.15, "initial-state_shift_in_r²SCAN_eV": 0.33, "of_which_the_change_from_the_perfect_film_eV": -0.21, "shift_with_the_hole_eV": {"r²SCAN": -0.52, "LAK": -0.5, "HSE06": -0.67}}], "other_atoms_within_4_Å": {"columns": "the atom (and its neighbours), its distance from the defect in Å, its initial-state shift in r²SCAN, and the change in that from the perfect film, in eV", "rows": ["Zn 50 (3 O, was 4 O) 1.58 0.85 0.58", "O 143 (In3, was In4) 2.20 -0.13 -0.34", "O 163 (InGaZn2) 2.37 0.63 0.14", "In 25 (5 O) 2.54 0.07 -0.17", "In 1 (5 O) 2.92 0.28 -0.04", "O 145 (In3) 2.93 -0.04 0.02", "O 87 (In4) 3.04 -0.27 0.11", "In 17 (5 O) 3.09 0.26 0.31", "O 106 (In2Ga) 3.16 0.04 -0.26", "O 121 (InZn3) 3.23 0.05 -0.18", "O 114 (In3Zn) 3.33 0.07 0.33", "O 124 (In3Zn, was In2Zn) 3.56 0.47 0.39", "Zn 51 (4 O) 3.66 0.19 0.67", "In 22 (6 O, was 5 O) 3.74 0.38 0.15", "O 94 (In3Zn) 3.78 0.09 -0.39", "O 107 (In3Ga) 3.97 0.53 0.02", "O 80 (In2Ga) 3.99 0.11 0.09"]}, "initial-state_shifts_in_r²SCAN_of_the_cell's_95_O": {"mean_change_from_the_perfect_film_of_the_12_within_4_Å_eV": -0.06, "greatest_eV": {"here": 0.98, "at_the_same_sites_in_the_perfect_film": 1.04}, "number_over_+0.8_eV": {"here": 1, "at_the_same_sites_in_the_perfect_film": 2}}, "mean_seconds_for_one_hole_on_16_vCPUs,_with_the_last_two_starting_from_r²SCAN's_orbitals": {"the start in PBEsol": 214, "r²SCAN": 337, "LAK": 448, "HSE06": 2481}, "run_times": ["r²SCAN ground state, with core levels and field gradients, in VASP, 2 runs (167 to 168 atoms): 597 to 606 s each on 16 vCPUs (AMD EPYC).", "single points with a core hole in r²SCAN, then LAK, then HSE06, in VASP, 2 runs (167 atoms): 3,437 to 3,527 s each on 16 vCPUs (Intel Xeon).", "LAK ground state, with core levels and field gradients, in VASP (167 atoms): 710 s on 16 vCPUs (Intel Xeon).", "HSE06 ground state, with core levels and field gradients, in VASP (167 atoms): 3,643 s on 16 vCPUs (AMD EPYC)."]}